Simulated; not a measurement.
{"formula": "ScPS4", "space_group": "P-1", "property": "core-level shift in X-ray photoemission", "of": {"line": "P 2p", "reference": "CoP, in space group 62"}, "method": {"name": "r²SCAN without spin–orbit coupling, with a core electron taken out of one atom in a supercell of 48 atoms, and the valence electrons relaxed (ΔSCF). Our own script subtracts the reference crystal's result", "program": "VASP 6.6.1, with our DFT code and pydefect 0.10.1 for a charged supercell's images", "known_error": "In our tests on 31 lines of mostly covalent crystals with a gap and no oxygen or halogen, it missed the measured shifts by 0.3 eV on average, usually too high, and by about 0.9 in diamond, AlN and ZnS, while in ionic oxides most shifts were about 1 eV too high."}, "notes": ["The hole leaves the supercell charged. The screening part includes a correction of +0.38 eV for its periodic images, with the electrons' permittivity of 4.4 to 6.5 that our DFT code gives in r²SCAN.", "Counted from the valence band's top, as the known error's measurements of such crystals are too, a shift tells as much of that top as of the atom's charge. Counted from the Fermi level, as most spectra are, the line would lie higher by up to that top's real distance from the conduction band. The top is r²SCAN's, whose error differs between kinds of state, so a small shift between two crystals with unlike tops may be the functional's.", "A positive shift is a higher binding energy than the reference's. The initial-state part is from the level's depth in the ground state, and the screening part is positive where the hole is screened less well than in the reference. Satellites, vibrations and surfaces are left out.", "The level's depth is from the crystal's own cell, and the screening part from two runs of the supercell with the same settings, with the hole and without. There the hole's atom is a species of its own, and the others may have softer PAW files.", "The reference was calculated at its measured structure.", "The remaining notes are on the crystal's structure and ground state.", "The gap in r²SCAN+rVV10 is typically 20 to 30% too narrow, by our tests."], "values": {"binding_energy_from_the_valence_band_top_eV": 130.89, "binding_energy_shift_eV": 1.39, "initial_state_part_eV": 0.22, "screening_part_eV": 1.17, "counted_from": "the valence band's top", "reference_counted_from": "the Fermi level"}, "structure": {"cell": {"a": 6.199, "b": 6.452, "c": 6.679, "alpha": 85.72, "beta": 88.61, "gamma": 81.59}, "sites": [["Sc", "2i", 0.2056, 0.1967, 0.0648], ["P", "2i", 0.3095, 0.7653, 0.8086], ["S", "2i", 0.0835, 0.0285, 0.7451], ["S", "2i", 0.1161, 0.5366, 0.7827], ["S", "2i", 0.4031, 0.7817, 0.0998], ["S", "2i", 0.423, 0.2612, 0.3677]], "relaxed_in": "r²SCAN+rVV10", "starting_structure": "a calculated one from the Materials Project"}, "ground_state": {"method": "r²SCAN+rVV10", "program": "our DFT code", "energy_above_hull_meV_per_atom": 0, "magnetic_order": "none"}, "run_times": {"this_property": ["Our DFT code, r²SCAN DFPT permittivity and Born charges with their ground state (12 atoms, 90 k-points, 144-point k-mesh for the field's response in a reduced basis): 2.6 min on 16 vCPUs (Intel Xeon).", "pydefect, image-charge correction: 2 s on 4 vCPUs (AMD EPYC).", "Its runs, timed or not, include those on its reference."]}}